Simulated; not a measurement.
{"formula": "Ba3LaZn4", "space_group": "P4/mmm", "property": "electric field gradients and quadrupole couplings", "method": {"name": "r²SCAN", "program": "dft", "known_error": "In our tests on 74 crystals, none a known magnet or with a U, 83 quadrupole couplings lay typically 10% from the measured ones, but small ones can be far off, and in four salts with nearly degenerate d orbitals Fe's Mössbauer splittings were mostly 1.6 to 3 times too large."}, "notes": ["The gradients are for atoms at rest. Vzz is the tensor's principal value of largest size. A coupling is the size of eQVzz/h, for the isotope's tabulated quadrupole moment Q (Stone, IAEA, INDC(NDS)-0833, 2021). A site's number counts its element's sites in the structure's order.", "The gradients are those of the magnetic state, whose order, uneven filling of the orbitals or slight distortion can give a site a gradient or an asymmetry that the structure's symmetry forbids. Where it makes a site's atoms differ, the largest is given. An NQR line leaves out the hyperfine field of that order, which would split it."], "caution": "Some of these results are doubtful; see the notes after them.", "structure": {"cell": {"a": 3.986, "c": 15.989}, "sites": [["Ba", "1a", 0, 0, 0], ["Ba", "2g", 0, 0, 0.2598], ["La", "1b", 0, 0, 0.5], ["Zn", "2h", 0.5, 0.5, 0.1268], ["Zn", "2h", 0.5, 0.5, 0.4015]], "relaxed_in": "r²SCAN", "starting_structure": "a calculated one from the Alexandria database"}, "values": {"sites": {"Ba1": {"Vzz_1e21_V_per_m2": -1.73, "asymmetry": 0.0, "isotope": "137Ba", "quadrupole_coupling_size_MHz": 9.85, "highest_NQR_line_MHz": 4.92}, "Ba2": {"Vzz_1e21_V_per_m2": -2.39, "asymmetry": 0.0, "isotope": "137Ba", "quadrupole_coupling_size_MHz": 13.6, "highest_NQR_line_MHz": 6.81}, "La": {"Vzz_1e21_V_per_m2": 9.89, "asymmetry": 0.0, "Vzz_axis": "along c", "isotope": "139La", "quadrupole_coupling_size_MHz": 49.3, "highest_NQR_line_MHz": 10.6}, "Zn1": {"Vzz_1e21_V_per_m2": -0.01}, "Zn2": {"Vzz_1e21_V_per_m2": -1.05, "asymmetry": 0.0, "isotope": "67Zn", "quadrupole_coupling_size_MHz": 3.08, "highest_NQR_line_MHz": 0.925}}}, "ground_state": {"method": "r²SCAN", "program": "dft", "energy_above_hull_meV_per_atom": 55, "magnetic_order": "ferromagnetic", "kind_of_order_is_decided_in_this_method": false}, "notes_on_the_results": {"notes": ["At Ba1, Ba2, Zn1 and Zn2, a coarser mesh of k-points may change the gradient by up to a quarter, or by 0.04 × 10²¹ V/m² where it is small.", "At Zn1 the asymmetry comes out as 0.00, and 67Zn's coupling and highest NQR line as 0.043 and 0.013 MHz. Only Vzz is given as a value, and it shows only that the gradient is near zero, since in a metal so small a one may be mostly the k-mesh's noise.", "The remaining notes are on the crystal's structure and ground state.", "The magnetic order is undecided, since a rougher run with opposed spins, which are slight within the atomic spheres, ended near or below parallel spins and wasn't followed up. DFT often gives a metal weak moments that the real one lacks, so this one's may not be real."]}, "run_times": {"this_property": ["r²SCAN single point with electric field gradients, 2 runs (8 atoms, spin-polarised): 30 s (726 k-points) and 57 s (1,734 k-points) on 16 vCPUs (AMD EPYC)."]}}